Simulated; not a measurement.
{"formula": "Ag5In3", "space_group": "Cmmm", "property": "plasma frequency and Fermi velocity", "method": {"name": "r²SCAN", "program": "The DFT code and BoltzTraP2 26.3.1", "known_error": "In our tests on 28 metals, its plasma frequencies missed the measured ones by 13% in the median and were mostly too high, most of all in the magnets Fe and FeSn, at 1.7 and 2.6 times the measured."}, "notes": ["BoltzTraP2 interpolated the bands from 1463 irreducible k-points. The sums over the Fermi surface are at 300 K, without spin–orbit coupling. The plasma frequency is Drude's, unscreened. All electrons are taken to have one mean free path λ, which isn't calculated. Correlations that make electrons heavier are left out."], "caution": "The crystal's structure or ground state is in some doubt; see the notes after the results.", "structure": {"cell": {"a": 8.233, "b": 8.621, "c": 4.338}, "sites": [["Ag", "2a", 0, 0, 0], ["Ag", "4e", 0.25, 0.25, 0], ["Ag", "4h", 0.2576, 0, 0.5], ["In", "2b", 0.5, 0, 0], ["In", "4j", 0, 0.2316, 0.5]], "relaxed_in": "r²SCAN", "starting_structure": "a calculated one from the Alexandria database"}, "values": {"plasma_frequency_eV": 7.47, "rms_fermi_velocity_1e5_m_per_s": 11.6, "resistivity_times_mean_free_path_1e-16_ohm_m2": 10.8, "lowest_plasma_frequency_eV": 7.05, "highest_plasma_frequency_eV": 7.77, "resistivity_times_mean_free_path_along_best_axis_1e-16_ohm_m2": 10.2, "resistivity_times_mean_free_path_along_worst_axis_1e-16_ohm_m2": 11.7}, "ground_state": {"method": "r²SCAN", "program": "dft", "energy_above_hull_meV_per_atom": 41, "magnetic_order": "none"}, "notes_on_the_results": {"notes": ["The plasma frequency is 7.77 eV along a, 7.57 along c and 7.05 along b, with a root mean square of 7.47. On their own k-mesh, these sums have 0.30 states per eV and atom at the Fermi level.", "The resistivity times λ is 10.2 × 10⁻¹⁶ Ω m² along a, 10.7 along c and 11.7 along b, with a harmonic mean of 10.8.", "The remaining notes are on the crystal's structure and ground state.", "Another structure of this formula, one from Alexandria in space group C2/c, lies 17 meV per atom below the crystal."]}, "run_times": {"this_property": ["r²SCAN single point with band energies (8 atoms, 300 k-points, bands at 97 k-points): 25 s on 4 vCPUs (Intel Xeon).", "r²SCAN single point with band energies, 7 runs (8 atoms, 300 k-points): from 7 s (bands at 320 k-points) to 24 s (bands at 731 k-points) on 16 vCPUs, summing to 1.9 min.", "BoltzTraP2, band interpolation and Boltzmann transport, 4 runs (8 atoms, 6 bands): from 14 s (226 irreducible k-points) to 25 s (1,463 irreducible k-points) on 4 vCPUs (AMD EPYC), summing to 70 s.", "Together these used 36 vCPU-minutes."]}}